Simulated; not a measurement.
{"formula": "Ti2O3", "space_group": "Pnma", "property": "Bader charges", "method": {"name": "r²SCAN+U (U = 1.4 eV on Ti), with Bader's analysis of the density", "program": "our DFT code", "known_error": "In our tests on over 100 crystals, our DFT code's and VASP's mean charges of an element differed by 0.01 e in the median, and by about 0.3 e at most, in perchlorates, where our DFT code's match a calculation with all the electrons."}, "notes": ["Sites are numbered by element in the order of the structure's list, and are given only where an element's atoms differ by 0.05 e or more.", "A Bader charge is not an oxidation state: in a salt it's usually smaller, and in an alloy it also counts how the atoms share the space.", "Our own script averages the atoms' charges, and gives any maximum of the density on a bond between two like atoms of a non-metal or metalloid to those atoms.", "The remaining notes are on the crystal's structure and ground state.", "A real form can lie above another if it is made at high pressure or temperature. DFT can also misrank two forms, as r²SCAN puts rutile above anatase, and hcp Co above bcc.", "r²SCAN+U can choose the wrong magnetic order, or give one to a crystal that really has none.", "A U can give moments to a compound with one d electron that really has none, as it does the metal SrVO₃, and VO₂, whose ions really pair."], "values": {"mean_charges_e": {"Ti": 1.98, "O": -1.32}, "charges_of_unlike_sites_e": {"Ti1": 1.93, "Ti2": 2.03, "O1": -1.33, "O2": -1.29, "O3": -1.34}, "mean_basin_volumes_Å3": {"Ti": 7.9, "O": 10.1}}, "structure": {"cell": {"a": 7.846, "b": 2.881, "c": 8.173}, "sites": [["Ti", "4c", 0.0249, 0.25, 0.1841], ["Ti", "4c", 0.1926, 0.25, 0.5173], ["O", "4c", 0.1213, 0.25, 0.9471], ["O", "4c", 0.29, 0.25, 0.1893], ["O", "4c", 0.4436, 0.25, 0.8749]], "relaxed_in": "r²SCAN+U (U = 1.4 eV on Ti)", "starting_structure": "a calculated one from the Materials Project"}, "ground_state": {"method": "r²SCAN+U", "program": "our DFT code", "energy_above_hull_meV_per_atom": 63, "magnetic_order": "antiferromagnetic"}, "notes_on_the_results": {"notes": ["The remaining notes are on the crystal's structure and ground state.", "The crystal lies 63 meV per atom above another structure of this formula, one from OQMD in space group Immm."]}, "run_times": {"this_property": ["Our DFT code, r²SCAN+U single point with Bader charges (40 atoms, 120 k-points, spin-polarised): 2.9 min on 16 vCPUs (Intel Xeon)."]}}